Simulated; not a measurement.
{"formula": "CrFeP", "space_group": "P2_1/m", "property": "band gap", "method": {"name": "HSE06, without phonons or spin–orbit coupling", "program": "dft", "known_error": "In our tests HSE06 closed several narrow gaps, of up to 0.3 eV, and an optical one of 0.75 eV. A zero can also be false where the real crystal has a lower symmetry."}, "notes": ["The run keeps the crystal's symmetry, so it could miss a gap that needs orbitals or charges to order.", "The remaining notes are on the crystal's structure and ground state.", "r²SCAN puts the magnetic metals Cr, Fe and Co too low in energy beside many of their compounds, so one that has been made can seem unstable, most of all where that element is among its competing phases.", "r²SCAN can give a metal moments that are too large, or that the real one lacks, and can choose the wrong order.", "r²SCAN's large moments on Cr made several metals' volumes over 5% too large in our tests."], "caution": "Some of these results are doubtful; see the notes after them.", "values": {"band_gap_eV": 0.0}, "structure": {"cell": {"a": 5.89, "b": 3.589, "c": 9.951, "beta": 90.53}, "sites": [["Cr", "2e", 0.0155, 0.25, 0.2099], ["Cr", "2e", 0.5282, 0.25, 0.1186], ["Cr", "2e", 0.6495, 0.25, 0.417], ["Fe", "2e", 0.0054, 0.25, 0.5833], ["Fe", "2e", 0.1444, 0.25, 0.9612], ["Fe", "2e", 0.6389, 0.25, 0.7104], ["P", "2e", 0.2495, 0.25, 0.4098], ["P", "2e", 0.2694, 0.25, 0.7516], ["P", "2e", 0.7736, 0.25, 0.9176]], "relaxed_in": "r²SCAN", "starting_structure": "a calculated one from the Alexandria database"}, "ground_state": {"method": "r²SCAN", "program": "dft", "energy_above_hull_meV_per_atom": 49, "band_gap_eV": 0.0, "magnetic_order": "antiferromagnetic"}, "notes_on_the_results": {"notes": ["The moments change markedly in HSE06: one on Fe is 1.99 μB, against 1.06 μB in r²SCAN.", "In a metal a hybrid usually overstates the moments of d electrons, so the larger moment needn't be the right one.", "The remaining notes are on the crystal's structure and ground state.", "The crystal lies 49 meV per atom above another structure of this formula, a measured one (COD 9013159) in space group Pnma."]}, "run_times": {"this_property": ["HSE06 single point with band energies (36 atoms, 42 k-points, bands at 13 k-points, spin-polarised): 10 min on 32 vCPUs (Intel Xeon).", "HSE06 single point (36 atoms, 42 k-points, spin-polarised): 6.8 min on 32 vCPUs (Intel Xeon).", "Together these used 9.0 vCPU-hours."]}}